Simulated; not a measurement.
{"series": "Responses to fields and strains: ZrO2 with n Ba on cation sites and 2n Ta on cation sites, in a cell of 32 formula units, stress-free", "what_changes": "the number n", "about": "These values are gathered from the members' own records, and the series may have further members that aren't given here. A pair of members is compared in the methods that have both. The methods disagree on it if two put it in opposite orders, each by more than any stated margin, and it's otherwise too close to tell if one is within that margin. Signs are counted likewise. A percentage is null where the mean size is within the margin. Agreement between methods doesn't show that they're right.", "quantities": [{"quantity": "the polar phase's mean static permittivity", "methods_and_checks": ["DFT, for one domain at 0 K, from structures that the learned potential PET-MAD proposed. Each functional has its own relaxations. Against measurements, the static permittivity of stress-free cells in r²SCAN+rVV10 had errors of −31 to +145% (8 values) in HfO2 and its alloys and −11 to +27% (6 values) in ZrO2 and its alloys."], "members": [{"member": "n = 0 (Zr32O64)", "r²SCAN+rVV10": 25.0, "r²SCAN": 25.8, "PBEsol": 26.4, "LDA": 24.5, "HSE06": 24.8}, {"member": "n = 1 (Zr29Ta2BaO64)", "r²SCAN+rVV10": 26.5, "r²SCAN": 27.7, "PBEsol": 27.9, "LDA": 25.8, "HSE06": 26.7}, {"member": "n = 2 (Zr26Ta4Ba2O64)", "r²SCAN+rVV10": 27.4, "r²SCAN": 29.2, "PBEsol": 28.8, "LDA": 26.4, "HSE06": 28.9}], "agreement": {"margin": 0.3, "all methods": {"on_each_member's_sign": {"agree": 3, "disagree": 0}, "on_each_pair's_order": {"agree": 3, "disagree": 0}}, "r²SCAN against r²SCAN+rVV10": {"on_each_member's_sign": {"agree": 3, "disagree": 0}, "on_each_pair's_order": {"agree": 3, "disagree": 0}, "mean_difference": 1.27, "mean_absolute_difference_as_percent_of_the_mean_size": 4.8, "mean_absolute_difference_in_changes_between_members_as_percent_of_their_mean_size": 41.7}, "PBEsol against r²SCAN+rVV10": {"on_each_member's_sign": {"agree": 3, "disagree": 0}, "on_each_pair's_order": {"agree": 3, "disagree": 0}, "mean_difference": 1.4, "mean_absolute_difference_as_percent_of_the_mean_size": 5.3, "mean_absolute_difference_in_changes_between_members_as_percent_of_their_mean_size": 0.0}, "LDA against r²SCAN+rVV10": {"on_each_member's_sign": {"agree": 3, "disagree": 0}, "on_each_pair's_order": {"agree": 3, "disagree": 0}, "mean_difference": -0.733, "mean_absolute_difference_as_percent_of_the_mean_size": 2.8, "mean_absolute_difference_in_changes_between_members_as_percent_of_their_mean_size": 20.8}, "HSE06 against r²SCAN+rVV10": {"on_each_member's_sign": {"agree": 3, "disagree": 0}, "on_each_pair's_order": {"agree": 3, "disagree": 0}, "mean_difference": 0.5, "mean_absolute_difference_as_percent_of_the_mean_size": 2.4, "mean_absolute_difference_in_changes_between_members_as_percent_of_their_mean_size": 70.8}}}, {"quantity": "the polar phase's e33, in C/m²", "methods_and_checks": ["DFT, for one domain at 0 K, from structures that the learned potential PET-MAD proposed. Each functional has its own relaxations. Signs are for an axis along the polarisation, as counted from the fluorite structure. This quantity wasn't checked against measurements in HfO2 or ZrO2."], "members": [{"member": "n = 0 (Zr32O64)", "r²SCAN+rVV10": -1.66, "r²SCAN": -1.48, "PBEsol": -1.56, "LDA": -1.78, "HSE06": -1.41}, {"member": "n = 1 (Zr29Ta2BaO64)", "r²SCAN+rVV10": -1.76, "r²SCAN": -1.64, "PBEsol": -1.64, "LDA": -1.87, "HSE06": -1.57}, {"member": "n = 2 (Zr26Ta4Ba2O64)", "r²SCAN+rVV10": -1.62, "r²SCAN": -1.86, "PBEsol": -1.61, "LDA": -1.62, "HSE06": -2.35}], "agreement": {"margin": 0.015, "all methods": {"on_each_member's_sign": {"agree": 3, "disagree": 0}, "on_each_pair's_order": {"agree": 1, "disagree": 2}}, "r²SCAN against r²SCAN+rVV10": {"on_each_member's_sign": {"agree": 3, "disagree": 0}, "on_each_pair's_order": {"agree": 1, "disagree": 2}, "mean_difference": 0.02, "mean_absolute_difference_as_percent_of_the_mean_size": 10.7, "mean_absolute_difference_in_changes_between_members_as_percent_of_their_mean_size": 300.0}, "PBEsol against r²SCAN+rVV10": {"on_each_member's_sign": {"agree": 3, "disagree": 0}, "on_each_pair's_order": {"agree": 2, "disagree": 1}, "mean_difference": 0.0767, "mean_absolute_difference_as_percent_of_the_mean_size": 4.6, "mean_absolute_difference_in_changes_between_members_as_percent_of_their_mean_size": 78.6}, "LDA against r²SCAN+rVV10": {"on_each_member's_sign": {"agree": 3, "disagree": 0}, "on_each_pair's_order": {"agree": 3, "disagree": 0}, "mean_difference": -0.0767, "mean_absolute_difference_as_percent_of_the_mean_size": 4.6, "mean_absolute_difference_in_changes_between_members_as_percent_of_their_mean_size": 85.7}, "HSE06 against r²SCAN+rVV10": {"on_each_member's_sign": {"agree": 3, "disagree": 0}, "on_each_pair's_order": {"agree": 1, "disagree": 2}, "mean_difference": -0.0967, "mean_absolute_difference_as_percent_of_the_mean_size": 23.2, "mean_absolute_difference_in_changes_between_members_as_percent_of_their_mean_size": 700.0}}}, {"quantity": "the polar phase's d33 with its plane clamped, in pm/V", "methods_and_checks": ["DFT, for one domain at 0 K, from structures that the learned potential PET-MAD proposed. Each functional has its own relaxations. Signs are for an axis along the polarisation, as counted from the fluorite structure. This quantity wasn't checked against measurements in HfO2 or ZrO2."], "members": [{"member": "n = 0 (Zr32O64)", "r²SCAN+rVV10": -4.43, "r²SCAN": -3.9, "PBEsol": -4.29, "LDA": -4.76, "HSE06": -3.56}, {"member": "n = 1 (Zr29Ta2BaO64)", "r²SCAN+rVV10": -5.16, "r²SCAN": -4.72, "PBEsol": -4.92, "LDA": -5.51, "HSE06": -4.3}, {"member": "n = 2 (Zr26Ta4Ba2O64)", "r²SCAN+rVV10": -5.08, "r²SCAN": -6.24, "PBEsol": -5.29, "LDA": -4.97, "HSE06": -8.4}], "agreement": {"margin": 0.05, "all methods": {"on_each_member's_sign": {"agree": 3, "disagree": 0}, "on_each_pair's_order": {"agree": 2, "disagree": 1}}, "r²SCAN against r²SCAN+rVV10": {"on_each_member's_sign": {"agree": 3, "disagree": 0}, "on_each_pair's_order": {"agree": 2, "disagree": 1}, "mean_difference": -0.0633, "mean_absolute_difference_as_percent_of_the_mean_size": 14.5, "mean_absolute_difference_in_changes_between_members_as_percent_of_their_mean_size": 231.5}, "PBEsol against r²SCAN+rVV10": {"on_each_member's_sign": {"agree": 3, "disagree": 0}, "on_each_pair's_order": {"agree": 2, "disagree": 1}, "mean_difference": 0.0567, "mean_absolute_difference_as_percent_of_the_mean_size": 4.0, "mean_absolute_difference_in_changes_between_members_as_percent_of_their_mean_size": 61.6}, "LDA against r²SCAN+rVV10": {"on_each_member's_sign": {"agree": 3, "disagree": 0}, "on_each_pair's_order": {"agree": 3, "disagree": 0}, "mean_difference": -0.19, "mean_absolute_difference_as_percent_of_the_mean_size": 5.4, "mean_absolute_difference_in_changes_between_members_as_percent_of_their_mean_size": 63.0}, "HSE06 against r²SCAN+rVV10": {"on_each_member's_sign": {"agree": 3, "disagree": 0}, "on_each_pair's_order": {"agree": 2, "disagree": 1}, "mean_difference": -0.53, "mean_absolute_difference_as_percent_of_the_mean_size": 34.4, "mean_absolute_difference_in_changes_between_members_as_percent_of_their_mean_size": 574.0}}}, {"quantity": "the tetragonal phase's mean static permittivity", "methods_and_checks": ["DFT, for one domain at 0 K, from structures that the learned potential PET-MAD proposed. Each functional has its own relaxations. Against measurements, the static permittivity of stress-free cells in r²SCAN+rVV10 had errors of −31 to +145% (8 values) in HfO2 and its alloys and −11 to +27% (6 values) in ZrO2 and its alloys."], "members": [{"member": "n = 0 (Zr32O64)", "r²SCAN+rVV10": 48.7, "r²SCAN": 56.8, "PBEsol": 51.5, "LDA": 40.2, "HSE06": 52.3}, {"member": "n = 1 (Zr29Ta2BaO64)", "note": "In r²SCAN, PBEsol and HSE06 the tetragonal cell has distorted with the cell's own period, and only 31 to 69% of the Hf and Zr that could have eight bonds keep them. That can halve its permittivity. The other methods are in a less distorted form.", "r²SCAN+rVV10": 48.8, "r²SCAN": 52.0, "PBEsol": 43.9, "LDA": 44.1, "HSE06": 38.0}, {"member": "n = 2 (Zr26Ta4Ba2O64)", "note": "In every method the tetragonal cell has distorted with the cell's own period, and only 23 to 31% of the Hf and Zr that could have eight bonds keep them. That can halve its permittivity.", "r²SCAN+rVV10": 31.3, "r²SCAN": 32.5, "PBEsol": 33.3, "LDA": 31.7, "HSE06": 31.4}], "agreement": {"margin": 0.4, "all methods": {"on_each_member's_sign": {"agree": 3, "disagree": 0}, "on_each_pair's_order": {"agree": 2, "disagree": 1}}, "r²SCAN against r²SCAN+rVV10": {"on_each_member's_sign": {"agree": 3, "disagree": 0}, "on_each_pair's_order": {"agree": 2, "disagree": 0, "too_close_to_tell": 1}, "mean_difference": 4.17, "mean_absolute_difference_as_percent_of_the_mean_size": 9.7, "mean_absolute_difference_in_changes_between_members_as_percent_of_their_mean_size": 39.4}, "PBEsol against r²SCAN+rVV10": {"on_each_member's_sign": {"agree": 3, "disagree": 0}, "on_each_pair's_order": {"agree": 2, "disagree": 0, "too_close_to_tell": 1}, "mean_difference": -0.0333, "mean_absolute_difference_as_percent_of_the_mean_size": 7.5, "mean_absolute_difference_in_changes_between_members_as_percent_of_their_mean_size": 44.0}, "LDA against r²SCAN+rVV10": {"on_each_member's_sign": {"agree": 3, "disagree": 0}, "on_each_pair's_order": {"agree": 2, "disagree": 0, "too_close_to_tell": 1}, "mean_difference": -4.27, "mean_absolute_difference_as_percent_of_the_mean_size": 10.6, "mean_absolute_difference_in_changes_between_members_as_percent_of_their_mean_size": 50.9}, "HSE06 against r²SCAN+rVV10": {"on_each_member's_sign": {"agree": 3, "disagree": 0}, "on_each_pair's_order": {"agree": 2, "disagree": 0, "too_close_to_tell": 1}, "mean_difference": -2.37, "mean_absolute_difference_as_percent_of_the_mean_size": 11.3, "mean_absolute_difference_in_changes_between_members_as_percent_of_their_mean_size": 82.3}}}, {"quantity": "the monoclinic phase's mean static permittivity", "methods_and_checks": ["DFT, for one domain at 0 K, from structures that the learned potential PET-MAD proposed. Each functional has its own relaxations. Against measurements, the static permittivity of stress-free cells in r²SCAN+rVV10 had errors of −31 to +145% (8 values) in HfO2 and its alloys and −11 to +27% (6 values) in ZrO2 and its alloys."], "members": [{"member": "n = 0 (Zr32O64)", "r²SCAN+rVV10": 19.8, "r²SCAN": 20.1, "PBEsol": 20.6, "LDA": 19.5, "HSE06": 19.2}, {"member": "n = 1 (Zr29Ta2BaO64)", "r²SCAN+rVV10": 21.0, "r²SCAN": 21.6, "PBEsol": 21.9, "LDA": 20.6, "HSE06": 20.9}, {"member": "n = 2 (Zr26Ta4Ba2O64)", "note": "In HSE06 the monoclinic cell lies 26% of the way from the pure phase to the tetragonal phase, so its permittivity can be far from an undistorted one's.", "r²SCAN+rVV10": 22.8, "r²SCAN": 22.8, "PBEsol": 24.0, "LDA": 21.9, "HSE06": 22.2}], "agreement": {"margin": 0.2, "all methods": {"on_each_member's_sign": {"agree": 3, "disagree": 0}, "on_each_pair's_order": {"agree": 3, "disagree": 0}}, "r²SCAN against r²SCAN+rVV10": {"on_each_member's_sign": {"agree": 3, "disagree": 0}, "on_each_pair's_order": {"agree": 3, "disagree": 0}, "mean_difference": 0.3, "mean_absolute_difference_as_percent_of_the_mean_size": 1.4, "mean_absolute_difference_in_changes_between_members_as_percent_of_their_mean_size": 20.0}, "PBEsol against r²SCAN+rVV10": {"on_each_member's_sign": {"agree": 3, "disagree": 0}, "on_each_pair's_order": {"agree": 3, "disagree": 0}, "mean_difference": 0.967, "mean_absolute_difference_as_percent_of_the_mean_size": 4.6, "mean_absolute_difference_in_changes_between_members_as_percent_of_their_mean_size": 13.3}, "LDA against r²SCAN+rVV10": {"on_each_member's_sign": {"agree": 3, "disagree": 0}, "on_each_pair's_order": {"agree": 3, "disagree": 0}, "mean_difference": -0.533, "mean_absolute_difference_as_percent_of_the_mean_size": 2.5, "mean_absolute_difference_in_changes_between_members_as_percent_of_their_mean_size": 20.0}, "HSE06 against r²SCAN+rVV10": {"on_each_member's_sign": {"agree": 3, "disagree": 0}, "on_each_pair's_order": {"agree": 3, "disagree": 0}, "mean_difference": -0.433, "mean_absolute_difference_as_percent_of_the_mean_size": 2.0, "mean_absolute_difference_in_changes_between_members_as_percent_of_their_mean_size": 16.7}}}]}